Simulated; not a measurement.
{"formula": "Ca5MnP4", "space_group": "Cm", "property": "altermagnetism and spin splitting", "method": {"name": "r²SCAN", "program": "dft", "known_error": "Its classing of a given order agreed with a second analysis for all 137 antiferromagnets in our tests, so it is as sure as the calculated order and structure."}, "notes": ["The remaining notes are on the crystal's structure and ground state.", "r²SCAN can choose the wrong magnetic order, or give one to a crystal that really has none."], "caution": "The crystal's structure or ground state is in some doubt; see the notes after the results.", "values": {"is_altermagnet": false, "largest_spin_moment_within_a_sphere_μB": 3.99}, "structure": {"cell": {"a": 16.549, "b": 4.073, "c": 7.19, "beta": 91.89}, "sites": [["Ca", "2a", 0, 0, 0], ["Ca", "2a", 0.0644, 0, 0.4855], ["Ca", "2a", 0.2062, 0, 0.943], ["Ca", "2a", 0.387, 0, 0.6375], ["Ca", "2a", 0.8401, 0, 0.2471], ["Mn", "2a", 0.7167, 0, 0.5913], ["P", "2a", 0.2317, 0, 0.3942], ["P", "2a", 0.467, 0, 0.2864], ["P", "2a", 0.5892, 0, 0.7851], ["P", "2a", 0.8244, 0, 0.8499]], "relaxed_in": "r²SCAN", "starting_structure": "a calculated one from the Open Quantum Materials Database"}, "ground_state": {"method": "r²SCAN", "program": "dft", "energy_above_hull_meV_per_atom": 39, "magnetic_order": "antiferromagnetic"}, "notes_on_the_results": {"notes": ["In the calculated order, spins are opposed in all of the Mn–Mn pairs at 4.07 Å. The real crystal's pattern can be another.", "It isn't an altermagnet, since a translation takes one spin's atoms to the other's, which makes the two spins' bands the same at every k-point. None of the orders that were searched is one.", "The remaining notes are on the crystal's structure and ground state.", "Without a U, the gap in r²SCAN of a compound with moments on an open d shell can be several times too narrow."]}}